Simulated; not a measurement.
{"step": "Ir(EtCp)(chd)* → Ir(cyclo[CH2CHCHCHCHCH])(EtCp)* + H*", "covered_by": "CO*, 14 in the cell, or 7.7 a nm²", "abbreviations": {"EtCp": "ethylcyclopentadienyl, C7H9", "chd": "1,3-cyclohexadiene, C6H8"}, "face": "Ir(211)", "about": "Part of a network of reactions for the thermal atomic layer deposition of Ir on itself. The slab was cut from the crystal at rev-vdW-DF2's lattice (a = 3.859 Å), and is 8.5 Å thick, with its lowest 50% of atoms held. It has (111) terraces three atoms wide, between (100) steps. In rev-vdW-DF2's tests of this slab with Cl, CO and an adatom, a finer k-mesh than the energies' moved an energy of adsorption by up to 0.008 eV (0.4%), a wider cell (where the site was the same) by 0.009 eV (0.5%), and more held layers by 0.02 eV (1.2%), where the percentages are of those energies' mean size.", "method": "Plane-wave PAW DFT in our DFT code. rev-vdW-DF2 made the structures and vibrations, from starts that learned potentials proposed, and r²SCAN+rVV10, optB88-vdW and RPBE are single points on those structures. optB88-vdW is close kin to rev-vdW-DF2, so their agreement shows little. RPBE has no dispersion, so it binds large fragments too weakly, to the slab and to each other. A star marks what is adsorbed. Energies are electronic, with no zero-point energy unless they say so. PET-MAD ran with D3 dispersion. The slab is Ir120, with its lowest 60 atoms held, in a cell of 1.82 nm² by 27.5 Å, with a dipole correction. Its k-mesh is 2×2 shifted for structures and 2×2 shifted for energies, which are extrapolated from a Gaussian smearing of 0.2 eV. Each energy had a search for lower electronic states. rev-vdW-DF2's also tested for a magnet, and the other methods have spin only where it found one. In a bond or a structure the slab's atoms are marked (s) and the layer's (l), and z is from the slab's highest atom under the layer alone. Atoms count as bonded within 1.22 times the sum of their covalent radii plus 0.1 Å, and hollows of different stacking aren't told apart. Wavenumbers are with the slab held still, so by the reduced mass the stretch of a bond to one of its atoms is too low, by up to about half where that atom is much the lighter. The layer is held still too, so the stretch of a heavy atom's bond to one of its light atoms can be several times too low. The layer's copies are spectators, and whatever the equation names is added to them. Every structure has that same count, which stay whole on the slab but are arranged anew, and its energy is taken against the layer alone, as its own search arranged it, which needn't be the lowest way. What is added can squeeze the spectators into the rest of a small cell, which can cost more than on a wide face at this coverage. Only a metal atom that is added, bare or in a complex, may bond to spectators, and not if one of its ligands is their like. Any other bond to one counts as another species, and so as another step. Whether such a layer would form, or last at a process's temperature, isn't tested here. Each reactant and product is at its lowest found, in a cell of its own with the whole layer. But Ir(EtCp)(chd)* was sought by landing the free molecule, so a lower form may lie behind a barrier. A path may pass through such a form, and the values still count from the given one.", "the_layer_alone_in_rev-vdW-DF2": {"copies_by_their_bonds": {"C to 1 Ir": 14}}, "search": "The learned potential PET-MAD began 18 scans and 40 guesses with the bonds half made, tried tops in 128 further arrangements of the spectators, and refined the lowest. DFT tried 2 of its lowest paths, and a lower one may exist. Moves between sites, of the spectators too, are taken to be faster than the step.", "known_errors": ["Against 15 barriers of small molecules on Ru, Rh, Ir and NiAl, derived from measurements (three are those of functionals that match molecular beams, one of them RPBE), the mean absolute error was 0.41 eV (46% of the mean size) in rev-vdW-DF2, 0.50 (55%) in r²SCAN+rVV10, 0.35 (39%) in optB88-vdW and 0.16 (18%) in RPBE. On average rev-vdW-DF2 put the 7 from the gas 0.56 eV (77%) too low, the 5 splittings on the surface 0.29 eV (31%) too low and the 3 recombinations 0.28 eV (22%) too high. In rev-vdW-DF2, 29 differences between them of over 0.2 eV (0.87 on average) were 58% off, and 86% had the right sign. So rev-vdW-DF2 missed our pass mark (0.2 eV and 25%, with differences under 50% off and 85% right in sign). RPBE met it. Trends between faces are barely tested. No measured case had a halogen, a precursor or a large ligand, or was on Mo or a silicide.", "In all 26 whole reactions that were checked against tabulated enthalpies (of metal halides, carbonyls and RuO₄), all four methods put the way from the gaseous precursor to the film too far uphill, by a mean 1.6 to 1.9 eV a molecule (47% to 57% of the mean size). Their spread doesn't show this error, and how it's shared among the steps is unknown.", "That check is of clean faces. Among spectators only two values were checked, water's binding among O on Ru and CO's barrier to burning among O on Rh (with 0.44 of a layer, against the measured 0.5), and the mean absolute error was 0.18 eV (20% of the mean size) in rev-vdW-DF2, 0.33 (37%) in r²SCAN+rVV10, 0.18 (21%) in optB88-vdW and 0.27 (30%) in RPBE. These are too few for a pass.", "A lower arrangement may exist. A fragment that is no step's reactant has seldom had such a start.", "Of 161 random states and tops on covered faces, a search twice as long from another seed found one lower by over 0.1 eV for 29 (18%), by 1.12 eV at most, and only a higher one for 25. It found one for 1 of the 2 that had none.", "In 14 random cases with no spin in the narrower cells, VASP's r²SCAN+rVV10 gave the saddles' heights over their two ends within 0.008 eV of this program's on average (1.0% of their mean size), and 0.04 eV at worst."], "outcome": "The top is a saddle that was converged on DFT's forces, with a negative curvature along its mode. DFT relaxations from its two sides gave the structures before and after it. Those could stop at 0.05 eV/Å, so either may be a shelf and no true minimum.", "top_above_the_reactants_eV": {"covered": {"rev-vdW-DF2": 0.54, "r²SCAN+rVV10": 0.52, "optB88-vdW": 0.65, "RPBE": 0.74, "range": "0.22 eV, 36% of their mean size (0.13 eV without RPBE)"}, "clean": {"rev-vdW-DF2": 0.13, "r²SCAN+rVV10": 0.15, "optB88-vdW": 0.11, "RPBE": 0.12}}, "top_above_the_free_molecule_eV": {"covered": {"rev-vdW-DF2": -1.94, "r²SCAN+rVV10": -2.74, "optB88-vdW": -1.76, "RPBE": 3.4, "range": "6.14 eV, 250% of their mean size (0.98 eV without RPBE)", "signs": "differ, but only by RPBE's"}, "clean": {"rev-vdW-DF2": -4.84, "r²SCAN+rVV10": -5.53, "optB88-vdW": -4.73, "RPBE": -1.8}}, "rise_of_the_top_from_the_clean_face_eV": {"rev-vdW-DF2": 2.9, "r²SCAN+rVV10": 2.8, "optB88-vdW": 2.96, "RPBE": 5.2, "range": "2.40 eV, 69% of their mean size (0.16 eV without RPBE)", "signs": "agree"}, "entrance": "PET-MAD pressed the molecule through the layer onto the slab and lifted it off in several ways, and DFT relaxed only the highest point of the lowest one or two, with the height of its centre held and springs that keep its bonds from stretching far, which can raise it. A point whose layer then moved by over 0.8 Å is passed over, so the easiest way in may be lower. It lay 2.1 Å from the slab, and at 0.08 eV against the free molecule in rev-vdW-DF2. So no clear barrier over the gas was seen, but the potential may hide one further in. In rev-vdW-DF2 it takes 0.7 eV/Å to hold it there, so it's on a steep slope, and the top lies elsewhere. The layer moved by up to 0.5 Å in that relaxation, so a point further in may lie higher.", "rates": {"about": "By transition-state theory, at kT/h over the highest in free energy of the top and the two sides, with no tunnelling, diffusion or count of equivalent paths. Where two fragments meet, a constant is per site, and is to be multiplied by both coverages. The adsorbate's atoms vibrate harmonically on a rigid slab, with imaginary modes and those under 50 cm⁻¹ raised to that, which understates the entropy of what is loosely bound. They leave out the layer's own vibrations and the entropy of its arrangements. The products apart have no energy here, so no rise to them is counted.", "°C": [200, 300, 400], "forward": {"rev-vdW-DF2_zero_point_change_to_the_top_eV": -0.1, "rev-vdW-DF2_prefactor_over_the_top_at_300_°C_per_s": "4.1e+12", "log10_rate_constant_per_s": {"rev-vdW-DF2": [7.8, 8.7, 9.3], "r²SCAN+rVV10": [8.1, 8.9, 9.5], "optB88-vdW": [6.7, 7.7, 8.5], "RPBE": [5.7, 6.9, 7.8], "range": [2.4, 2.0, 1.7], "range_without_RPBE": [1.4, 1.2, 1.0]}}, "from_the_gas": {"about": "Of an ideal gas that is trapped at every collision, and then either leaves or takes this step, on 15 sites a nm². It assumes a free way to where the path begins, which may be a ready hole in the layer, so the real chance may be orders of magnitude lower.", "collisions_per_site_and_s_at_10_Pa": [4200.0, 3800.0, 3500.0], "log10_chance_per_collision_if_the_way_in_is_free": {"rev-vdW-DF2": [0.0, 0.0, 0.0], "r²SCAN+rVV10": [0.0, 0.0, 0.0], "optB88-vdW": [0.0, 0.0, 0.0], "RPBE": [-43.8, -37.5, -33.0], "range": [43.8, 37.5, 33.0], "range_without_RPBE": [0.0, 0.0, 0.0]}}}, "in_rev-vdW-DF2": {"apart": {"Ir(EtCp)(chd)*": "Ir to 5 Ir; C to 1 Ir (×5)"}, "along_the_path": {"before": {"eV_against_the_top_on_the_structures_mesh": -0.44, "parting_C24–H26_Å": 1.14, "bonded": "Ir to 5 Ir; C to 1 Ir (×5); H to 1 Ir"}, "top": {"eV_against_the_top_on_the_structures_mesh": 0.0, "parting_C24–H26_Å": 1.5, "bonded": "Ir to 5 Ir; C to 1 Ir (×6); H to 1 Ir"}, "after": {"eV_against_the_top_on_the_structures_mesh": -0.62, "parting_C24–H26_Å": 2.68, "bonded": "Ir to 5 Ir; C to 1 Ir (×6); H to 2 Ir"}}, "at_the_top": {"bonds_to_the_slab_Å": {"Ir1–Ir(s)": [2.64, 2.66, 2.71, 2.74, 2.88], "C9–Ir(s)": [2.27], "C10–Ir(s)": [2.22], "C14–Ir(s)": [2.12], "C16–Ir(s)": [2.25], "C24–Ir(s)": [2.31], "H26–Ir(s)": [1.65], "C30–Ir(s)": [2.16]}, "own_bonds_Å": {"C2–C6": 1.53, "C6–C9": 1.51, "C9–C10": 1.43, "Ir1–C12": 2.18, "C10–C12": 1.5, "C12–C14": 1.51, "C9–C16": 1.48, "C14–C16": 1.52, "Ir1–C20": 2.14, "C18–C20": 1.43, "Ir1–C22": 2.25, "C20–C22": 1.43, "C22–C24": 1.48, "C24–C27": 1.52, "C18–C30": 1.44, "C27–C30": 1.51}, "bader_charge_e": 0.28, "bader_charges_e": {"Ir1": 0.24, "C2": 0.03, "C6": 0.05, "C9": -0.07, "C10": -0.09, "C12": -0.09, "C14": -0.09, "C16": -0.11, "C18": -0.06, "C20": -0.09, "C22": -0.07, "C24": -0.1, "C27": 0.06, "C30": -0.08}, "work_function_eV": {"the_layer_alone": 6.36, "with_it": 5.38}, "wavenumbers_cm-1": "830i 31 89 109 112 115 149 164 190 195 210 225 243 257 286 290 324 332 412 422 437 474 499 543 559 579 598 604 618 652 744 753 806 811 817 849 873 874 899 905 916 925 951 961 963 984 988 1001 1034 1042 1053 1072 1105 1126 1146 1157 1170 1184 1190 1208 1234 1255 1265 1275 1318 1331 1347 1359 1372 1375 1407 1424 1425 1442 1446 1456 1900 2847 2854 2940 2946 2980 3007 3011 3012 3039 3051 3079 3090 3103 3109 3132 3169", "to_the_nearest_spectators_Å": ["H7–O(l) 2.10", "H26–C(l) 2.18", "H11–C(l) 2.31"], "structure_Å": "Ir1 0.00 0.00 0.79; C2 5.29 -1.75 4.28; H3 5.97 -1.40 5.08; H4 5.71 -2.69 3.88; H5 4.32 -1.97 4.74; C6 5.18 -0.67 3.20; H7 6.17 -0.52 2.75; H8 4.91 0.29 3.66; C9 4.15 -0.98 2.15; C10 3.10 -0.06 1.83; H11 3.08 0.92 2.30; C12 1.80 -0.81 1.72; H13 1.48 -0.90 2.78; C14 2.27 -2.18 1.27; H15 1.58 -2.98 1.53; C16 3.70 -2.34 1.76; H17 3.92 -3.16 2.47; C18 -1.58 1.26 2.35; H19 -1.31 2.31 2.41; C20 -0.61 0.32 2.81; H21 0.23 0.67 3.42; C22 -0.86 -1.06 2.57; H23 -0.17 -1.80 2.97; C24 -2.23 -1.53 2.29; H25 -2.43 -2.45 2.86; H26 -2.17 -2.63 1.27; C27 -3.32 -0.52 2.59; H28 -4.29 -0.84 2.18; H29 -3.45 -0.49 3.69; C30 -2.95 0.86 2.11; H31 -3.68 1.63 2.39; Ir(s) -0.42 1.45 -1.49; Ir(s) 0.13 -1.24 -1.56; Ir(s) 1.99 0.57 -0.86; Ir(s) -2.57 1.04 0.00; Ir(s) -2.04 -1.59 -0.01; Ir(s) 4.34 -0.26 0.00; Ir(s) 2.54 -2.10 -0.82; Ir(s) 4.92 -2.93 -0.03; O(l) 7.27 -1.84 1.53; C(l) -0.77 -4.25 1.73; C(l) 4.60 2.57 1.72"}}, "notes": ["On the clean face, the reactants are still whole on both sides of the saddle, so it only changes how they're bound.", "In RPBE the reactant lies above the free molecule at this structure, so barriers and rates from that state mean little there."], "doubts": ["Some of these results are doubtful; see the notes after them."], "notes_on_the_results": {"doubts": ["Ir(EtCp)(chd)* has a ring that lies on the surface, and holds its Ir by only one carbon, so it's well on the way to splitting.", "Ir(EtCp)(chd)* on the clean face has a ring that lies on the slab, and holds its Ir by only one carbon, so it's well on the way to splitting."]}, "run_times": ["a search for a fragment's layers with the learned potential PET-MAD (196 atoms): 5,091 s on 16 vCPUs (AMD EPYC).", "anneals by molecular dynamics, and relaxations with a learned potential, and not DFT (148 atoms): 40 s on one shared H100.", "relaxations with a learned potential, and not DFT (148 atoms): 1 s on one shared H100.", "rev-vdW-DF2 relaxation of a slab in our DFT code, 4 runs (148 atoms): 504 to 1,521 s each on 16 vCPUs (AMD EPYC, Intel Xeon).", "rev-vdW-DF2 single point on a slab in our DFT code, with a search for lower electronic states, 4 runs (148 to 179 atoms): 121 to 1,336 s each on 16 vCPUs (AMD EPYC, Intel Xeon).", "a search for a fragment's poses with the learned potential PET-MAD (151 atoms): 2,101 s on 16 vCPUs (AMD EPYC).", "a search for a step's saddles with the learned potential PET-MAD, 2 runs (151 to 179 atoms): 2,812 to 4,046 s each on 16 vCPUs (AMD EPYC).", "a search for a fragment's poses among spectators with the learned potential PET-MAD (179 atoms): 3,012 s on 16 vCPUs (Intel Xeon).", "rev-vdW-DF2 search for a saddle and its ends in our DFT code, with the learned potential PET-MAD choosing the steps (179 atoms): 6,570 s on 16 vCPUs (Intel Xeon).", "r²SCAN+rVV10 single point on a slab in our DFT code, with a search for lower electronic states, 2 runs (148 to 179 atoms): 468 to 984 s each on 16 vCPUs (Intel Xeon).", "optB88-vdW single point on a slab in our DFT code, with a search for lower electronic states, 2 runs (148 to 179 atoms): 103 to 105 s each on 16 vCPUs (AMD EPYC).", "RPBE single point on a slab in our DFT code, with a search for lower electronic states, 2 runs (148 to 179 atoms): 91 to 102 s each on 16 vCPUs (AMD EPYC, Intel Xeon).", "rev-vdW-DF2 force constants of an adsorbate by finite differences in our DFT code, 6 runs (179 atoms): 1,508 to 3,903 s each on 16 vCPUs (AMD EPYC, Intel Xeon)."]}